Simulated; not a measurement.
{"formula": "CoAuS2", "space_group": "P2/c", "property": "spin–orbit splittings at the band edges", "method": {"name": "r²SCAN with spin–orbit coupling", "program": "dft", "known_error": "In our tests on 11 semiconductors with no atom heavier than tellurium, r²SCAN's split-off energies were typically 5% under the measured ones (in Carrier and Wei, arXiv:cond-mat/0403409), while its gaps are usually too narrow, and its spin splittings have had only one test against measurement (Sakano et al., arXiv:1205.3005)."}, "notes": ["The bands, and so the gap, were made self-consistent with spin–orbit coupling, with no atom moved.", "The crystal has an inversion, which with time reversal keeps every level twofold, so no band's spins are split.", "Coordinates of k are in the reciprocal axes of the conventional cell."], "caution": "The crystal's structure or ground state is in some doubt; see the notes after the results.", "values": {"r²SCAN_gap_without_the_coupling_eV": 0.17, "r²SCAN_gap_with_the_coupling_eV": 0.12, "valence_top_at": "near k = (0, 0.39, 0)", "conduction_bottom_at": "zone-boundary point k = (0, 0.5, 0)", "valence_spin_splitting_meV": 0, "valence_spin_splitting_coefficient_α_eV_Å": 0, "conduction_spin_splitting_meV": 0, "conduction_spin_splitting_coefficient_α_eV_Å": 0}, "structure": {"cell": {"a": 6.783, "b": 3.361, "c": 5.881, "beta": 97.93}, "sites": [["Co", "2e", 0, 0.249, 0.25], ["Au", "2b", 0.5, 0.5, 0], ["S", "4g", 0.1702, 0.2685, 0.9467]], "relaxed_in": "r²SCAN", "starting_structure": "a calculated one from the Alexandria database"}, "ground_state": {"method": "r²SCAN", "program": "dft", "energy_above_hull_meV_per_atom": 68, "magnetic_order": "none"}, "notes_on_the_results": {"notes": ["Without the coupling, neither edge is a threefold level that lies clear of the other bands, so no split-off energy is given.", "The remaining notes are on the crystal's structure and ground state.", "The crystal lies 68 meV per atom above another structure of this formula, one from OQMD in space group R-3m.", "In r²SCAN, a gap as narrow as this crystal's is often half the real one, or less."]}, "run_times": {"this_property": ["r²SCAN+SOC single point with band energies (8 atoms, 120 k-points, with a search for the band edges over many further k-points): 14 s on 16 vCPUs (Intel Xeon)."]}}